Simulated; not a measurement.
{"formula": "LaZrOSe2", "space_group": "C2/m", "property": "Bader charges", "method": {"name": "r²SCAN, with Bader's analysis of the density", "program": "our DFT code", "known_error": "In our tests on over 100 crystals, our DFT code's and VASP's mean charges of an element differed by 0.01 e in the median, and by about 0.3 e at most, in perchlorates, where our DFT code's match a calculation with all the electrons."}, "notes": ["Sites are numbered by element in the order of the structure's list, and are given only where an element's atoms differ by 0.05 e or more.", "A Bader charge is not an oxidation state: in a salt it's usually smaller, and in an alloy it also counts how the atoms share the space.", "Our own script averages the atoms' charges, and gives any maximum of the density on a bond between two like atoms of a non-metal or metalloid to those atoms.", "The remaining notes are on the crystal's structure and ground state.", "r²SCAN can give a metal moments that are too large, or that the real one lacks, and can choose the wrong order."], "caution": "Some of these results are doubtful; see the notes after them.", "values": {"mean_charges_e": null}, "structure": {"cell": {"a": 12.16, "b": 3.911, "c": 9.012, "beta": 92.45}, "sites": [["La", "4i", 0.2298, 0, 0.3064], ["Zr", "2a", 0, 0, 0], ["Zr", "2d", 0, 0.5, 0.5], ["O", "4i", 0.3357, 0, 0.5577], ["Se", "4i", 0.0601, 0, 0.7073], ["Se", "4i", 0.354, 0, 0.9383]], "relaxed_in": "r²SCAN", "starting_structure": "a calculated one from the Open Quantum Materials Database"}, "ground_state": {"method": "r²SCAN", "program": "our DFT code", "energy_above_hull_meV_per_atom": 123, "magnetic_order": "ferrimagnetic", "kind_of_order_is_decided_in_this_method": false}, "notes_on_the_results": {"notes": ["A run for this analysis departs from the ground state's: a moment differs by 0.16 μB. So one of the two isn't converged, or they are in different states. For that reason its figures, which follow, don't count as the crystal's values.", "Bader charges, in e, as each element's mean: La +1.97, Zr +1.92, O −1.38 and Se −1.26.", "Where an element's atoms differ, their charges by site are: Zr1 +1.81, Zr2 +2.03, Se1 −1.30 and Se2 −1.21.", "The atoms' regions have mean volumes, in Å³, of: La 20.1, Zr 14.0, O 13.8 and Se 29.6.", "The remaining notes are on the crystal's structure and ground state.", "In its magnetic order, a distortion shifts atoms by up to 0.02 Å, which is averaged out in the structure that is given.", "The ground state's bands, in r²SCAN, touch or overlap only slightly, and that functional can close a real gap."]}, "run_times": {"this_property": ["Our DFT code, r²SCAN single point with Bader charges (40 atoms, 120 k-points, spin-polarised): 17 min on 16 vCPUs (AMD EPYC)."]}}